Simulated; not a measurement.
{"what": "Modifying a surface, as before an etch: added HCl, on bare Si(111), with adatoms and rest atoms (2×2)", "coverage": "3 HCl molecules in the cell, which is 2.0 per nm², or 1/4 for each (1×1) cell of the unreconstructed face", "series": "The coverage changes, through 1, 3, 6, 9 and 12 in the cell.", "method": "Plane-wave PAW DFT in our DFT code, with a smooth cutoff centred on 570 eV, a Γ-centred 3×3 mesh, a dipole correction, and Gaussian smearing of 0.02 eV, extrapolated to zero. Slabs and gases were relaxed in r²SCAN+rVV10. RPBE, rev-vdW-DF2 and HSE06 are single points on the r²SCAN+rVV10 structures and lattice, and of those only rev-vdW-DF2 has dispersion. The cell keeps the untreated lattice, so a modified layer can be strained. Energies have no zero-point, thermal or spin–orbit terms, and none is a barrier. Each slab's energy had a search for lower electronic states, spin-polarised ones included (a lighter one in HSE06). Each gas is the lowest of a few shapes, in each functional's own lowest spin, which needn't be the measured ground state.", "starting_surface": "H₁₂Si₇₅, over 153.5 Å². The slab was cut from the bulk crystal, with 3 bilayers, adatoms on T4 sites and an H-capped back. The lowest bilayer and its H are held. The (2×2) pattern is a model of the real face's larger 7×7 reconstruction.", "search": "Basin hopping with short anneals, on the learned potentials PET-MAD-XS and PET-MAD-S (1.6), which have no spin, tried 6,383 structures, with the added atoms on the surface, in its bonds and beneath it. From the lowest, 200 more were tried on another learned potential. The lowest structures with other added elements were also tried here, first on a learned potential. The structure shown was missed by this coverage's own search, and made from the lowest with another element in the added one's place. The surface's own atoms could move, but none was added or lost. A structure didn't count if a molecule had come off (but for a hydride that hydrogen bonds hold), if two like added atoms had bonded, if one lay among the held atoms, or if it stood over 6 Å above the starting top. DFT calculated 21 of them and relaxed 9, with PET-MAD-S choosing the optimiser's steps. The lowest in this cell needn't be the real surface's form, nor one that it can reach.", "known_errors": "This kind's check against measurements passed for structures, and missed for energies and levels. In r²SCAN+rVV10, 25 bond lengths of adatoms on metals, Si and Ge were off by a mean 1.3% (0.03 Å), and the commonest site was right in all 30 layers, though for I on Ni(100) the lowest structure was a rebuilt one, and not the measured overlayer. It overbound H, O, Cl and I on metals by a mean 12% of the bond to the free atom (0.41 eV in 14 cases, against a mark of 8%), and by 28% in the four with a halogen. On those 14, rev-vdW-DF2 erred by 12% and RPBE by 5%. They take the lowest calculated coverage, which can be below the measured one. In r²SCAN+rVV10, eight changes of a work function, ionisation energy or electron affinity were off by a mean 38% (0.51 eV, against a mark of 25%), and 11 of 12 measured signs were right. The largest error was 87% (2.6 eV), for O on diamond, where the search found a rebuilt layer that the real surface needn't have. No binding energy was checked on a semiconductor. Against nine measured enthalpies of reactions among main-group gases, the bare electronic energies were off by a mean 2% (0.16 eV) in r²SCAN+rVV10, 8% in RPBE, 5% in rev-vdW-DF2 and 2% in HSE06. Against four of tungsten's fluorides, which also lack spin–orbit coupling, r²SCAN+rVV10 overbound by a mean 7% (0.9 eV). Removal energies haven't been checked against measurements, and aren't etch rates. They can jump by several eV between coverages, with how well the hole heals. Of about 1,600 whose remaining atoms another calculation also reached, a fifth were over 10% lower with the rest in its lowest known form. RPBE's removal energies can be far below the others'. In one test each on Si, TiN and HfO₂, relaxing the slabs in RPBE at its own volume raised them by 1, 5 and 19% (up to 0.65 eV), which closed under a fifth of that difference. A second search, twice as hard and from another seed, ended over 0.05 eV a cell above or below the first in 3 of 78 plain overlayers, and in 33 of 76 rebuilt layers. Those 33 differed by a median 3% of the mean reaction energy (0.04 eV), and four by over 10%. On the same structures and one k-point, VASP differed from our DFT code by a mean 0.7% in both 173 reaction energies (0.01 eV) and 100 removal energies (0.03 eV). Lower structures can still have been missed. A rebuilt layer's shift of levels depends on the structure that its search ended in, which all the methods share. In 76 such layers a second search moved it by a mean 22% (0.24 eV) in r²SCAN+rVV10, and by up to 2 eV, with a change of sign. It moved 78 plain overlayers' shifts by a mean 4%, and seven of those by 0.05 to 0.5 eV.", "lowest_structure_in_r²SCAN+rVV10": "Back bonds broken in the cell: 6. Added atoms that lie beneath a neighbour: 0. Atoms other than H, N, O, S and halogens that lie over 1.2 Å from the starting places that they best match: 2 Si (up to 3.8 Å). Still whole: 0 of the 3 HCl. New bonds among the surface's own atoms: 4 Si–Si.", "reaction_energies_eV (negative is downhill)": [{"reaction": "HCl(g) → HCl(surface, split or whole)", "mean_from_the_starting_surface": {"r²SCAN+rVV10": -2.92, "RPBE": -2.47, "rev-vdW-DF2": -2.65, "HSE06": -2.92}, "methods_on_its_sign": "they agree", "mean_from_1_to_3_in_the_cell": {"r²SCAN+rVV10": -2.85, "RPBE": -2.49, "rev-vdW-DF2": -2.61, "HSE06": -2.9}}], "taking_off_an_atom": {"about": "The energy to take one atom of the surface into the gas, alone or with ligands from within 5 Å. PET-MAD-S ranked up to 12 unlike atoms that have enough within that reach, mostly with only their own and the nearest others, and DFT relaxed what the easiest of those left behind. That had no further search, so each value is an upper bound on its reaction's energy in this cell. A lone atom was taken from a modified site. Bonds and moves are net changes, since a like atom can drop into the hole. Only these products were tried.", "from_this_surface": [{"leaves_as": "SiCl(g)", "its_unpaired_electrons_in_r²SCAN+rVV10": 1, "energy_eV": {"r²SCAN+rVV10": 4.66, "RPBE": 4.24, "rev-vdW-DF2": 4.61, "HSE06": 4.54}, "methods_on_the_sign": "they agree", "bonds_cut": {"Si–Si": 3}, "its_ligands": "It had 1 of its 1 ligand already.", "atoms_tried": 4, "largest_move_of_the_rest_Å": 0.49}], "from_the_starting_surface": [{"leaves_as": "Si(g)", "its_unpaired_electrons_in_r²SCAN+rVV10": 2, "energy_eV": {"r²SCAN+rVV10": 5.23, "RPBE": 4.85, "rev-vdW-DF2": 5.2, "HSE06": 5.11}, "methods_on_the_sign": "they agree", "bonds_cut": {"Si–Si": 4}, "atoms_tried": 5, "largest_move_of_the_rest_Å": 0.53}]}, "the_modified_layer": {"about": "All in r²SCAN+rVV10, as means over each group. For the surface's own atoms, two numbers are the values before and after the modification. Bonds are judged by distance. A back bond joins two of the starting surface's atoms, other than H and terminal groups, and counts as broken once it's 25% longer or another atom has gone into it. ICOHP (more negative for a stronger covalent bond, and not a bond energy) and the bond order ICOBI come from our DFT code's own, still provisional projection, and compare only between bonds of the same elements. Bader's charges are left out where their basins are in doubt. Löwdin's depend on the projection, and show only trends.", "added_atoms": [{"atoms": "3 Cl, bonded to 1 Si", "height_over_those_Å": 2.07, "Bader_charge_e": -0.78, "Löwdin_charge_e": -0.21, "Cl–Si": {"length_Å": 2.068, "ICOHP_eV": -7.04, "ICOBI": 0.86}}, {"atoms": "3 H, bonded to 1 Si", "height_over_those_Å": 1.49, "Bader_charge_e": -0.66, "Löwdin_charge_e": -0.04, "H–Si": {"length_Å": 1.495, "ICOHP_eV": -5.96, "ICOBI": 0.94}}], "lowest_and_highest_added_atom_over_the_starting_top_Å": [0.39, 2.31], "mean_distance_to_the_nearest_like_added_atom_Å": {"Cl": 6.66, "H": 3.73}, "the_surface's_atoms": [{"atoms": "3 Si, bonded to 1 Cl of the added atoms", "rise_Å": 0.24, "Bader_charge_e": [0.13, 0.78], "change_of_Löwdin_charge_e": 0.27, "back_bonds_an_atom": {"before": 4.0, "kept": 2.0, "broken": 2.0, "new": {"Si": 1.3}}, "kept_back_bonds": {"to": "Si", "length_Å": [2.458, 2.472], "ICOHP_eV": [-4.07, -3.98], "ICOBI": [0.785, 0.732]}}, {"atoms": "3 Si, bonded to 1 H of the added atoms", "rise_Å": -0.02, "Bader_charge_e": [0.03, 0.71], "change_of_Löwdin_charge_e": 0.17, "back_bonds_an_atom": {"before": 3.7, "kept": 3.0, "broken": 0.7}, "kept_back_bonds": {"to": "Si", "length_Å": [2.384, 2.371], "ICOHP_eV": [-5.18, -5.45], "ICOBI": [0.904, 0.935]}}], "broken_back_bonds_in_the_cell": 6}, "levels_eV": {"about": "The edges are the highest filled and lowest empty levels on the mesh, from the vacuum over the top face. The whole slab's are often states of its untreated back, so the upper half's take only levels with a third or more of their weight above about the starting slab's middle, and can jump by 1 eV or more as a level crosses that share. They are a thin slab's, which may be surface states, and aren't the bulk's ionisation energy or electron affinity.", "edges": {"r²SCAN+rVV10": {"before": {"whole_slab": [-5.07, -4.35], "upper_half": [-5.07, -4.35]}, "after": {"whole_slab": [-5.4, -4.19], "upper_half": [-5.4, -4.19]}}, "HSE06": {"before": {"whole_slab": [-5.21, -4.15], "upper_half": [-5.21, -4.15]}, "after": {"whole_slab": [-5.66, -4.04], "upper_half": [-5.66, -4.04]}}}, "rise_of_the_vacuum_level_over_the_held_atoms'_potential": {"r²SCAN+rVV10": 0.2, "RPBE": 0.26, "rev-vdW-DF2": 0.26, "HSE06": 0.3}}, "other_structures": {"others_that_r²SCAN+rVV10_relaxed_to_within_0.01_to_0.2_eV_a_cell": 0, "some_with_other_sites_or_bonds (which needn't be the next lowest)": [{"r²SCAN+rVV10_energy_above_this_one_eV_a_cell": 0.47, "added_atoms": "3 Cl bonded to 1 Si; 3 H bonded to 1 Si. Broken bonds of the surface's own: 0."}, {"r²SCAN+rVV10_energy_above_this_one_eV_a_cell": 0.76, "added_atoms": "3 Cl bonded to 1 Si; 3 H bonded to 1 Si. Broken bonds of the surface's own: 3. New ones: 2."}]}, "structure": {"about": "Relaxed in r²SCAN+rVV10, in Cartesian Å, and without its 60 deepest atoms.", "cell": [[13.315, 0.0, 0.0], [-6.657, 11.531, 0.0], [0.0, 0.0, 29.0]], "added": ["Cl 1.09 1.92 14.04", "Cl 4.45 7.67 14.04", "Cl -2.21 7.71 14.04", "H 8.85 0.06 12.12", "H 5.61 1.92 12.12", "H 8.85 3.79 12.12"], "others": ["Si -2.21 7.71 11.97", "Si 1.09 1.92 11.97", "Si 4.45 7.67 11.97", "Si 8.88 0.00 10.62", "Si 5.55 1.92 10.62", "Si 8.88 3.84 10.62", "Si -4.19 7.73 10.56", "Si 2.06 3.65 10.56", "Si 5.46 9.37 10.56", "Si -1.20 6.00 10.56", "Si 2.47 7.65 10.56", "Si 2.06 0.20 10.56", "Si -0.90 1.92 10.56", "Si 5.44 5.95 10.56", "Si -1.21 9.43 10.56", "Si 1.11 5.77 9.98", "Si -5.55 9.61 9.98", "Si 1.13 9.54 9.93", "Si 7.79 5.84 9.93", "Si -2.17 3.90 9.93", "Si -2.29 11.51 9.93", "Si 4.37 3.86 9.93", "Si 4.49 11.48 9.93", "Si 7.77 1.92 9.81", "Si 1.08 1.92 9.31", "Si 4.45 7.67 9.31", "Si -2.21 7.71 9.31"]}, "run_times": ["r²SCAN+rVV10 relaxation of the starting surface in our DFT code, with other functionals' single points (87 atoms): 509 s on 16 vCPUs (AMD EPYC).", "r²SCAN+rVV10 relaxations of a gas in our DFT code, with other functionals' single points, 3 runs (1 to 2 atoms): 291 to 470 s each on 8 vCPUs (AMD EPYC).", "r²SCAN+rVV10 relaxations with the treatment undone, in our DFT code (87 atoms): 365 s on 16 vCPUs (AMD EPYC 9755).", "r²SCAN+rVV10 relaxations of the surfaces that products leave behind, in our DFT code, with other functionals' single points, 2 runs (86 to 91 atoms): 1,273 to 2,925 s each on 16 vCPUs (AMD EPYC, Intel Xeon 6975P-C).", "HSE06 single points in our DFT code, from r²SCAN+rVV10's states, 2 runs (87 to 93 atoms): 68 s each on one H100.", "basin hopping on the learned potentials PET-MAD-XS and PET-MAD-S (1.6), 2 runs (93 atoms): 1,330 to 1,357 s each on 16 vCPUs (AMD EPYC).", "random changes to structures, with no calculation: 7 s on 4 vCPUs (AMD EPYC).", "relaxations with a learned potential, and not DFT, 5 runs (93 atoms): 1 to 17 s each on one shared H100.", "r²SCAN+rVV10 relaxations of a coverage's candidates in our DFT code, with other functionals' single points, 2 runs (93 atoms): 1,039 to 3,105 s each on 16 vCPUs (AMD EPYC 9755, Intel Xeon).", "a look for atoms to remove, on the learned potential PET-MAD-S (1.6): 73 s on 16 vCPUs (Intel Xeon)."]}